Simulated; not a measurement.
{"formula": "BaCa2Bi2O7", "space_group": "I4/mmm", "property": "phonon spectrum", "method": {"name": "harmonic phonons by finite displacements in r²SCAN", "program": "Our DFT code for the forces and phonopy 4.13 for the interpolation, with our own scripts for the force constants and sums", "known_error": "In our tests of r²SCAN, 11 of 136 crystals with a measured structure had an imaginary mode, and in 7 crystals whose lowest mode was at 20i to 73i cm⁻¹, VASP's lay within 9 cm⁻¹ of it."}, "notes": ["The force constants are from frozen waves at 4 distinct wavevectors, on a superlattice that is at least 9 Å across.", "The electrons are smeared by 0.15 eV, which weakens any anomaly that comes from the Fermi surface.", "The zone's boundary is listed only where a wave doubles the cell.", "In a metal an imaginary mode can depend on the functional: in our test on a compound without moments, one of about 70i cm⁻¹ in r²SCAN was a real 75 in PBEsol.", "The k-points can move a metal's low modes far: in our tests a denser mesh raised one by half in one metal, and made a large imaginary one real in another.", "The dispersion's lines are in the reciprocal axes of the conventional cell, and run from Γ up to the wave that doubles the primitive cell. A point with * is interpolated, which is least sure for the lowest branches, and can make a real mode imaginary. On a superlattice under 10 Å across, a low mode with * can be off by half or more, as one was in our test of HfVGe.", "A negative frequency is an imaginary one.", "Wavevectors q are in the reciprocal axes of the conventional cell.", "The vibrations are calculated without spin–orbit coupling, which can shift them with such heavy atoms."], "caution": "Some of these results are doubtful; see the notes after them.", "structure": {"cell": {"a": 4.508, "c": 18.85}, "sites": [["Ba", "2a", 0, 0, 0], ["Ca", "4d", 0, 0.5, 0.25], ["Bi", "4e", 0, 0, 0.3867], ["O", "2b", 0, 0, 0.5], ["O", "4e", 0, 0, 0.2686], ["O", "8g", 0, 0.5, 0.1162]], "relaxed_in": "r²SCAN", "starting_structure": "a calculated one from the Alexandria database"}, "values": {"has_imaginary_modes": true, "most_imaginary_frequency_cm-1": -397, "most_imaginary_at": "q = (1/2, 1/2, 0)", "highest_frequency_cm-1": 521, "optical_frequencies_at_gamma_cm-1": [25, 25, 61, 64, 64, 118, 119, 119, 137, 137, 143, 181, 181, 184, 184, 195, 196, 220, 239, 261, 261, 318, 322, 322, 323, 323, 372, 425, 425, 447, 449, 449, 499], "frequencies_at_zone_boundary_cm-1": {"q = (1/2, 1/2, 0)": [-397, -96, -82, -72, 1, 48, 63, 92, 93, 103, 105, 118, 158, 171, 175, 202, 206, 216, 224, 224, 227, 258, 262, 266, 289, 341, 345, 396, 402, 404, 408, 410, 410, 514, 515, 518], "q = (1/2, 0, 1/2)": [-26, -22, 49, 70, 70, 77, 79, 105, 119, 135, 137, 168, 168, 194, 198, 212, 222, 225, 230, 232, 236, 242, 268, 283, 293, 306, 308, 317, 322, 373, 388, 440, 440, 488, 493, 519], "q = (0, 0, 1)": [20, 20, 44, 44, 54, 54, 58, 92, 106, 118, 119, 119, 132, 132, 179, 179, 185, 185, 192, 203, 224, 266, 266, 275, 288, 312, 312, 330, 330, 364, 425, 425, 438, 449, 449, 510]}, "dispersion_cm-1": {"(ζ, 0, 0)": {"ζ = 0": [0, 0, 0, 25, 25, 61, 64, 64, 118, 119, 119, 137, 137, 143, 181, 181, 184, 184, 195, 196, 220, 239, 261, 261, 318, 322, 322, 323, 323, 372, 425, 425, 447, 449, 449, 499], "ζ = 1/2*": [-26, -21, 49, 70, 70, 73, 79, 108, 119, 135, 138, 166, 171, 195, 196, 211, 223, 224, 230, 232, 238, 243, 267, 284, 293, 307, 308, 313, 325, 369, 391, 440, 440, 488, 493, 519], "ζ = 1": [20, 20, 44, 44, 54, 54, 58, 92, 106, 118, 119, 119, 132, 132, 179, 179, 185, 185, 192, 203, 224, 266, 266, 275, 288, 312, 312, 330, 330, 364, 425, 425, 438, 449, 449, 510]}, "(ζ, ζ, 0)": {"ζ = 0": [0, 0, 0, 25, 25, 61, 64, 64, 118, 119, 119, 137, 137, 143, 181, 181, 184, 184, 195, 196, 220, 239, 261, 261, 318, 322, 322, 323, 323, 372, 425, 425, 447, 449, 449, 499], "ζ = 1/4*": [-137, 4, 13, 42, 52, 64, 67, 90, 107, 111, 129, 136, 156, 167, 171, 189, 193, 200, 202, 227, 246, 253, 266, 278, 285, 301, 307, 369, 373, 384, 390, 426, 436, 477, 493, 513], "ζ = 1/2": [-397, -96, -82, -72, 1, 48, 63, 92, 93, 103, 105, 118, 158, 171, 175, 202, 206, 216, 224, 224, 227, 258, 262, 266, 289, 341, 345, 396, 402, 404, 408, 410, 410, 514, 515, 518]}, "(0, 0, ζ)": {"ζ = 0": [0, 0, 0, 25, 25, 61, 64, 64, 118, 119, 119, 137, 137, 143, 181, 181, 184, 184, 195, 196, 220, 239, 261, 261, 318, 322, 322, 323, 323, 372, 425, 425, 447, 449, 449, 499], "ζ = 1/2*": [17, 17, 31, 31, 43, 61, 61, 69, 118, 119, 119, 130, 135, 135, 180, 180, 185, 185, 194, 199, 222, 249, 263, 263, 311, 315, 315, 328, 328, 366, 425, 425, 443, 449, 449, 505], "ζ = 1": [20, 20, 44, 44, 54, 54, 58, 92, 106, 118, 119, 119, 132, 132, 179, 179, 185, 185, 192, 203, 224, 266, 266, 275, 288, 312, 312, 330, 330, 364, 425, 425, 438, 449, 449, 510]}}, "density_of_states": {"bin_width_cm-1": 40, "percent_of_modes": [3, 10, 9, 9, 10, 11, 10, 7, 4, 7, 5, 3, 6, 0], "percent_imaginary": 5.0}, "mean_frequency_cm-1": null, "zero_point_energy_meV_per_atom": null, "vibrational_entropy_J_per_K_mol_atoms": null, "isochoric_heat_capacity_J_per_K_mol_atoms": null}, "ground_state": {"method": "r²SCAN", "program": "our DFT code", "energy_above_hull_meV_per_atom": 102, "magnetic_order": "none"}, "notes_on_the_results": {"notes": ["The imaginary modes weren't calculated again with more k-points, although too few can make one where the bands are steep.", "There are imaginary modes at 2 of the 4 wavevectors that were calculated. The lowest calculated mode is 397i cm⁻¹ at q = (1/2, 1/2, 0). It has 100% of its kinetic energy on O. O moves furthest. So the crystal, as calculated, would distort at 0 K.", "The sums over the modes don't count as values, since they need every mode to be real. With every imaginary mode, which is 5.0% of all, taken as a real one of the same size, the sums over the zone give a mean frequency of 232 cm⁻¹, a zero-point energy of 43.1 meV per atom, and at 298 K an entropy of 30.2 and a heat capacity of 21.9 J/(K·mol of atoms).", "It's calculated as a metal, without LO–TO splitting, so if the real crystal has a gap, the top of each band of modes may be too low.", "The remaining notes are on the crystal's structure and ground state.", "The crystal's relaxation began in space group Imm2 with 12 atoms in the primitive cell, and ended within 0.03 Å of the higher symmetry of space group I4/mmm.", "By the formula's charges, its Bi has a partly filled s shell, so in the real crystal those ions may split into two valences and open a gap. In our tests BaBiO₃, SrBiO₃ and BiO₂ were metals with one Bi site, but had gaps in lower forms with two."]}, "run_times": {"this_property": ["Our DFT code, r²SCAN single point (12 atoms, 512 k-points): 30 s on 4 vCPUs (Intel Xeon).", "Our DFT code, r²SCAN single point, 36 runs: from 19 s (12 atoms, 512 k-points) to 77 s (24 atoms, 256 k-points) on 16 vCPUs, summing to 26 min.", "phonopy, phonon spectrum and thermal properties from given force constants (12 atoms): 2 s on 4 vCPUs (AMD EPYC).", "phonopy, phonon density of states from given force constants (12 atoms): 2 s on 4 vCPUs (AMD EPYC).", "phonopy, phonon dispersion from given force constants (12 atoms): 1 s on 4 vCPUs (AMD EPYC).", "Together these used 7.0 vCPU-hours."]}}